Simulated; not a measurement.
{"formula": "Sc2ZrRu", "space_group": "Imm2", "property": "optical response and colour of a metal", "method": {"name": "r²SCAN", "program": "dft", "known_error": "In our tests on 21 metals, its reflectance near 633 nm missed the measured one by 4 percentage points in the median, but by 19 to 28 in copper, TiN and AuAl₂, and in an earlier test by 38 in VN."}, "notes": ["The spectrum is that of independent particles, without local fields or spin–orbit coupling. The free electrons' damping isn't calculated, but taken as 0.1 eV. The transitions between bands are smeared by 0.1 eV, and their lifetimes, which would smooth peaks and dips, are left out.", "A reflectance is a flat surface's at normal incidence, and the colour is that of its mirror reflection in daylight. They and ε are means over polarisations. The film is free-standing and has that mean ε, and the sunlight is AM1.5G. The sphere is far smaller than the wavelength, and a value for a range is a mean over photon energy.", "The lowest plasmon is taken as the first energy at which ε₁ rises through zero with an ε₂ under 2, or under 5 if that zero is sharp. The strongest peak of energy loss can lie far higher. Over 8 eV ε₁ often grazes zero, so the plasmon can be many eV wide, and another zero could have counted. Its energy hasn't been tested against measurement."], "values": {"unscreened_plasma_energy_of_free_electrons_eV": 3.51, "least_unscreened_plasma_energy_over_polarisations_eV": 3.25, "polarisation_of_plasmon_and_onset": "along b", "lowest_plasmon_eV": 8.99, "interband_onset_eV": null, "reflectance_percent": {"450 nm": 51, "550 nm": 50, "633 nm": 52, "650 nm": 53}, "permittivity_at_633_nm": {"ε1": 2.5, "ε2": 20}, "interband_ε2": {"0.5 eV": 44, "0.75 eV": 49, "1 eV": 37, "1.25 eV": 24, "1.5 eV": 21, "2 eV": 20, "3 eV": 15, "5 eV": 9.2}, "colour_CIELAB": {"L*": 76, "a*": 0, "b*": -1, "C*": 1}, "sunlight_absorbed_by_an_opaque_piece_percent": 45, "daylight_through_a_10_nm_film_percent": 23, "width_of_hyperbolic_range_eV": 0.0, "absorption_of_a_small_sphere_in_water_um2_per_um3": {"400 to 700 nm": 14, "700 to 1350 nm": 5.4}, "mean_interband_ε2_from_800_to_2500_nm": 35}, "structure": {"cell": {"a": 3.354, "b": 4.923, "c": 9.862}, "sites": [["Sc", "2a", 0, 0, 0], ["Sc", "2b", 0, 0.5, 0.2057], ["Zr", "2a", 0, 0, 0.4132], ["Ru", "2b", 0, 0.5, 0.7103]], "relaxed_in": "r²SCAN", "starting_structure": "a calculated one from the Alexandria database"}, "ground_state": {"method": "r²SCAN", "program": "dft", "energy_above_hull_meV_per_atom": 19, "magnetic_order": "none"}, "notes_on_the_results": {"notes": ["The free electrons' plasma energy is 3.51 eV (3.4 along a, 3.8 along b and 3.3 along c). The plasmon is given for light polarised along b, where the crystal conducts best. That polarisation's ε₁ first rises through zero at 0.56 eV, but with an ε₂ of 43 that is too damped to count as a plasmon. The lowest zero that is sharp, or has little loss, is the plasmon at 8.99 eV.", "Up to 8 eV, the mean ε₂ of the transitions between bands has a local peak of 50 at 0.8 eV. For light polarised along b, the ε₂ of the transitions between bands is already over 1 at 0.3 eV, the lowest energy that is looked at, so no onset is given. A clear window, in which it stays under 1 just above the plasmon, is looked for only where the plasmon lies under 5 eV.", "At 633 nm, depending on the polarisation, it reflects 50% along a, 52% along b and 54% along c, a contrast of 4 points.", "The absorption of a small sphere of it in water has no strong, clear peak between 0.5 and 5 eV, but rises to 57 μm² per μm³ by 5 eV. The sphere's plasmon needs ε₁ near −3.5 and a small ε₂.", "From 2.48 eV to 3.58 eV, ε₁ is negative for one polarisation and positive for another, and that is the widest of several such stretches. But to count as hyperbolic it has to be larger in size than ε₂ in both, and no such range is 0.05 eV wide. Within that stretch it comes nearest at 3.13 eV, where ε is 2.1 + 14i along a, 1.2 + 12i along b and −2.3 + 15i along c."]}, "run_times": {"this_property": ["r²SCAN single point with independent-particle optics (4 atoms, 960 k-points, 480-point k-mesh for the optics, 70 bands, k·p interpolation between the k-points): 44 s on 4 vCPUs (AMD EPYC)."]}}